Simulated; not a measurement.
{"formula": "ZnRhF7", "space_group": "Imma", "property": "relaxed structure and formation energy", "method": {"name": "r²SCAN", "program": "dft", "known_error": "On oxides and halides in our tests, it missed measured formation enthalpies by 0.07 eV per atom and volumes by 1% on average. Its competing phases and elements may have used any of our builds. Put on one zero, their energies agreed within 0.13 meV per atom in nine of ten, but about one magnetic run in fifty ended in another state."}, "notes": ["The hull is built from a list of measured and predicted phases of these elements, in the same method. Most of those were relaxed by a learned potential and then loosely by DFT, which in a few left the potential's cell as it was.", "In our tests the cohesive energies of 22 transition metals missed by 0.4 eV per atom on average, and a compound carries its elements' errors in proportion.", "A label such as F1 counts that element's sites, in the structure's order.", "The formation energy is relative to hcp Zn, fcc Rh and F₂ molecules.", "Our list of phases has no other structure of this formula, so none was compared.", "Its gap is called direct or indirect in the zone of the magnetic cell, which is twice as large as the crystal's primitive cell and folds its bands.", "The calculation leaves out spin–orbit coupling, which is strong on Rh, and can change or remove the moments, and with them the order and any gap.", "r²SCAN can choose the wrong magnetic order, or give one to a crystal that really has none."], "caution": "Some of these results are doubtful; see the notes after them.", "values": {"formation_energy_eV_per_atom": -1.9, "energy_above_hull_meV_per_atom": 0, "cohesive_energy_eV_per_atom": 3.35, "band_gap_eV": 0.59, "gap_is_direct": true, "least_direct_gap_eV": 0.59, "density_g_per_cm3": 3.82, "volume_Å3_per_atom": 14.55, "magnetic_order": "antiferromagnetic", "kind_of_order_is_decided_in_this_method": false, "net_moment_μB_per_formula_unit": 0.0, "dimensions_of_bonding": 3, "is_polar": false, "nearest_neighbours_Å": {"Rh–F": 1.81, "Zn–F": 1.89}, "neighbours": {"Zn": "6 F (2 at 1.89 and 4 at 2.09 Å) [ZnF₆ octahedron, uneven bonds]", "Rh": "6 F (2 at 1.81 and 4 at 1.90 Å) [RhF₆ octahedron]", "F1": "2 Zn at 1.89 Å (143° apart)", "F2": "1 Rh at 1.81 Å", "F3": "1 Rh at 1.90 Å and 1 Zn at 2.09 Å (Rh–F–Zn 136°)"}, "shortest_distances_of_other_pairs_Å": {"Zn–Zn": 3.59, "Zn–Rh": 3.7}, "lowest_mixture_of_other_formulas": [{"formula": "ZnRhF6", "space_group": "R-3", "share_of_atoms": 0.444, "formation_energy_eV_per_atom": -2.046, "structure_is_from": "the Materials Project"}, {"formula": "RhF6", "space_group": "Pnma", "share_of_atoms": 0.389, "formation_energy_eV_per_atom": -1.424, "structure_is_from": "the Materials Project"}, {"formula": "ZnF2", "space_group": "P4_2/mnm", "share_of_atoms": 0.167, "formation_energy_eV_per_atom": -2.591, "structure_is_from": "the Materials Project"}], "energy_above_that_mixture_meV_per_atom": -5}, "structure": {"cell": {"a": 7.184, "b": 11.175, "c": 6.525}, "sites": [["Zn", "4c", 0.25, 0.25, 0.25], ["Rh", "4a", 0, 0, 0], ["F", "4e", 0, 0.25, 0.3416], ["F", "8h", 0, -0.0271, 0.2739], ["F", "16j", 0.1882, 0.1185, 1.0336]], "relaxed_in": "r²SCAN", "before_relaxation": {"source": "a calculated one from the Open Quantum Materials Database", "space_group": "Imma", "cell": {"a": 6.888, "b": 10.508, "c": 5.844}, "sites": [["Zn", "4c", 0.25, 0.25, 0.25], ["Rh", "4a", 0, 0, 0], ["F", "4e", 0, 0.25, 0.3791], ["F", "8h", 0, 0.0069, 0.3138], ["F", "16j", 0.1958, 0.1283, 0.9825]]}}, "notes_on_the_results": {"notes": ["DFT reaches this structure both by itself and after a learned potential has taken the relaxation's first steps. No distortion of lower symmetry was looked for, except any that an order of spins or orbitals brings, so the crystal may be unstable against one.", "The crystal's relaxation moved far from the starting structure.", "Through its 6 F, Zn shares corners with 2 Zn (Zn–F–Zn 143°) and 4 Rh. Through its 6 F, Rh shares corners with 4 Zn.", "The relaxed crystal is itself among the listed phases, one from our own calculations.", "The magnetic order is undecided, since the lowest states are too close to rank with confidence.", "The gap depends on the order: in r²SCAN and on the same k-points, another state, with a net moment of 2.0 μB per formula unit, has a gap that is 0.14 eV narrower.", "Without a U, the gap in r²SCAN of a compound with moments on an open d shell can be several times too narrow."]}, "run_times": {"relaxation_and_ground_state": ["The learned potential PET-MAD, first guess at the structure, which DFT may not use (18 atoms): 14 s on 4 vCPUs (AMD EPYC).", "r²SCAN single point, 5 runs (18 atoms): from 11 s (72 k-points, light settings) to 21 s (96 k-points, spin-polarised, light settings) on 4 vCPUs (AMD EPYC), summing to 76 s.", "r²SCAN single point, 16 runs (spin-polarised): from 8 s (18 atoms, 108 k-points, light settings) to 20 s (36 atoms, 72 k-points) on 16 vCPUs (AMD EPYC), summing to 3.4 min.", "r²SCAN relaxation, 3 runs (18 atoms, spin-polarised): from 8 s (32 k-points, 2 steps) to 17 s (72 k-points, 8 steps) on 16 vCPUs (AMD EPYC), summing to 38 s.", "r²SCAN single point with band energies, 2 runs (36 atoms, 72 k-points, spin-polarised): 43 s (bands at 39 k-points) and 49 s (bands at 69 k-points) on 16 vCPUs (AMD EPYC).", "Together these used 95 vCPU-minutes."]}}